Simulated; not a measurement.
{"formula": "TbH2Br", "space_group": "R-3m", "property": "quasiparticle band gap", "method": {"name": "G₀W₀ from r²SCAN, without phonons or spin–orbit coupling", "program": "our DFT code", "known_error": "In our tests on six semiconductors with 4f electrons in the core, G₀W₀ from r²SCAN missed the measured optical gap by up to 0.5 eV, either way."}, "notes": ["The 4f electrons of Tb are held in the core, so this is the gap between the other bands, and any 4f level inside it is missed. There is no harder PAW file with that core, so every run has the usual one for Tb.", "Excitons absorb light below this gap: in our calculations on halides by 0.1 eV in a network with a narrow gap, as in PbI₂, and by 0.5 to 2.3 eV where the gap is wide or the complexes are separate, as in NaCl, LiF and Cs₂TiBr₆.", "Our DFT code gives the quasiparticle levels, and our own scripts extrapolate them in plane waves and k-points and interpolate them onto a denser mesh of k-points.", "Coordinates of k are in the reciprocal axes of the conventional cell.", "The remaining notes are on the crystal's structure and ground state.", "Tb is calculated as trivalent, with its 4f electrons held in the core, so their moment and levels are left out. Its PAW file is pslibrary's, regenerated with an added f projector that was set by agreement with VASP."], "structure": {"cell": {"a": 3.755, "c": 30.834}, "sites": [["Tb", "6c", 0, 0, 0.1146], ["H", "6c", 0, 0, 0.1867], ["H", "6c", 0, 0, 0.4544], ["Br", "6c", 0, 0, 0.2816]], "relaxed_in": "r²SCAN+rVV10", "starting_structure": "a calculated one from the Materials Project"}, "values": {"band_gap_eV": 3.3, "gap_type": "indirect", "valence_top_at": "Γ", "conduction_bottom_at": "near k = (0.1, 0.1, 0)", "least_direct_gap_eV": 3.58, "least_direct_gap_at": "Γ", "numerical_error_eV": 0.07, "quasiparticle_weight_at_valence_top": 0.8, "quasiparticle_weight_at_conduction_bottom": 0.81, "gap_between_the_same_states_in_r²SCAN_eV": 2.02, "gap_between_the_same_states_with_bare_exchange_eV": 8.3}, "ground_state": {"method": "r²SCAN+rVV10", "program": "our DFT code", "energy_above_hull_meV_per_atom": 0, "band_gap_eV": 1.99, "magnetic_order_without_4f_moments": "none"}, "notes_on_the_results": {"notes": ["G₀W₀ starts from r²SCAN without rVV10, whose gap on this structure is 2.02 eV.", "On 64 k-points, with the screening and the empty bands cut off at 100 eV, G₀W₀'s gap is an unconverged 3.19 eV. Extrapolating the mesh, from 32 and 64 points, changes that by +0.04 eV. Extrapolating the basis, by runs with harder PAW files and cutoffs of up to 400 eV on a coarser mesh, and by a remainder that is fitted to higher cutoffs in small cells, changes it by +0.07 eV. The numerical error is about ±0.07 eV, mostly from the basis."]}, "run_times": {"this_property": ["Our DFT code, G₀W₀@r²SCAN quasiparticle energies with their ground state, 5 runs (8 atoms): from 7 s (4 k-points, 305 bands, 100 eV screening cutoff) to 26 s (4 k-points, 1,225 bands, 260 eV screening cutoff) on 4 vCPUs (AMD EPYC), summing to 75 s.", "Our DFT code, G₀W₀@r²SCAN quasiparticle energies with their ground state (8 atoms, 4 k-points, 2,309 bands, 400 eV screening cutoff): 19 s on 16 vCPUs (AMD EPYC).", "Our DFT code, r²SCAN+rVV10 single point with band energies (8 atoms, 100 k-points, bands at 8 k-points): 8 s on 4 vCPUs (AMD EPYC).", "Together these used 11 vCPU-minutes."]}}